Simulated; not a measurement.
{"formula": "CaCu4Al6", "space_group": "P-6m2", "property": "Bader charges", "method": {"name": "r²SCAN, with Bader's analysis of the density", "program": "our DFT code", "known_error": "In our tests on over 100 crystals, our DFT code's and VASP's mean charges of an element differed by 0.01 e in the median, and by about 0.3 e at most, in perchlorates, where our DFT code's match a calculation with all the electrons."}, "notes": ["Sites are numbered by element in the order of the structure's list, and are given only where an element's atoms differ by 0.05 e or more.", "A Bader charge is not an oxidation state: in a salt it's usually smaller, and in an alloy it also counts how the atoms share the space.", "Our own script averages the atoms' charges, and gives any maximum of the density on a bond between two like atoms of a non-metal or metalloid to those atoms.", "Electrons between the atoms, as in an electride, count as an atom's unless the density has a maximum there."], "values": {"mean_charges_e": {"Ca": 1.36, "Cu": -2.22, "Al": 1.25}, "charges_of_unlike_sites_e": {"Cu1": -3.37, "Cu2": -1.84, "Al1": 1.32, "Al2": 1.19}, "mean_basin_volumes_Å3": {"Ca": 13.9, "Cu": 23.5, "Al": 10.5}}, "structure": {"cell": {"a": 7.019, "c": 4.003}, "sites": [["Ca", "1a", 0, 0, 0], ["Cu", "1c", "1/3", "2/3", 0], ["Cu", "3k", 0.7904, 0.2096, 0.5], ["Al", "3j", 0.534, 0.466, 0], ["Al", "3k", 0.2016, 0.7984, 0.5]], "relaxed_in": "r²SCAN", "starting_structure": "a calculated one from the Alexandria database"}, "ground_state": {"method": "r²SCAN", "program": "our DFT code", "energy_above_hull_meV_per_atom": 21, "magnetic_order": "none"}, "run_times": {"this_property": ["Our DFT code, r²SCAN single point with Bader charges (11 atoms, 637 k-points): 41 s on 4 vCPUs (AMD EPYC)."]}}